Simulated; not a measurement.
{"formula": "Na3Mg(CO3)2Cl", "space_group": "Fd-3", "property": "electric field gradients and quadrupole couplings", "method": {"name": "r²SCAN", "program": "dft", "known_error": "In our tests on 74 crystals, 83 quadrupole couplings of various elements lay typically 10% from the measured ones, and within 25% four times in five, though small ones can be far off."}, "notes": ["The gradients are for atoms at rest. Vzz is the tensor's principal value of largest size. A coupling is the size of eQVzz/h, for the isotope's tabulated quadrupole moment Q (Stone, IAEA, INDC(NDS)-0833, 2021).", "The remaining notes are on the crystal's structure and ground state.", "The gap in r²SCAN is typically 20 to 30% too narrow, by our tests."], "caution": "Some of these results are doubtful; see the notes after them.", "structure": {"origin_choice": 2, "cell": {"a": 14}, "sites": [["Na", "48f", 0.3981, 0.125, 0.125], ["Mg", "16c", 0, 0, 0], ["C", "32e", 0.2169, 0.2169, 0.2169], ["O", "96g", 0.014, 0.1046, 0.2711], ["Cl", "16d", 0.5, 0.5, 0.5]], "relaxed_in": "r²SCAN", "starting_structure": "a measured one from the Crystallography Open Database"}, "values": {"sites": {"Na": {"Vzz_1e21_V_per_m2": -0.51, "asymmetry": 0.11, "isotope": "23Na", "quadrupole_coupling_size_MHz": 1.29, "highest_NQR_line_MHz": 0.646}, "Mg": {"Vzz_1e21_V_per_m2": 0.127, "asymmetry": 0.0, "isotope": "25Mg", "quadrupole_coupling_size_MHz": 0.613, "highest_NQR_line_MHz": 0.184}, "C": {"Vzz_1e21_V_per_m2": 3.22, "asymmetry": 0.0}, "O": {"Vzz_1e21_V_per_m2": -12.7, "asymmetry": 0.98, "isotope": "17O", "quadrupole_coupling_size_MHz": 7.87, "highest_NQR_line_MHz": 2.09}, "Cl": {"Vzz_1e21_V_per_m2": 0.75, "asymmetry": 0.0, "Vzz_axis": "along ⟨111⟩", "isotope": "35Cl", "quadrupole_coupling_size_MHz": 1.49, "highest_NQR_line_MHz": 0.743}}}, "ground_state": {"method": "r²SCAN", "program": "dft", "energy_above_hull_meV_per_atom": 0, "magnetic_order": "none"}, "notes_on_the_results": {"notes": ["Among the atoms of Cl, Vzz lies along 4 different directions.", "By Löwdin's projections, Cl's p orbital along the axis of Vzz holds 1.93 electrons, and the two across it 1.92 each on average. These counts move charge from anions to cations, so they compare only between sites with like neighbours, and to about 0.03 electron. In our tests an imbalance of under 0.2 electron followed the gradient poorly.", "Where the asymmetry is near 1, Vzz's sign and axis say little."]}, "run_times": {"this_property": ["r²SCAN single point with electric field gradients (52 atoms, 4×4×4 k-mesh): 10 s on 16 vCPUs (AMD EPYC).", "r²SCAN single point (52 atoms, 4×4×4 k-mesh): 13 s on 16 vCPUs (AMD EPYC).", "Together these used 6.1 vCPU-minutes."]}}